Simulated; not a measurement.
{"material": "amorphous SiO₂/largely crystalline HfO₂ with an oxide layer of 50% Ca and 50% Y", "family": "dipole layers between amorphous silica and largely crystalline hafnia", "design": {"dopant": "Ca", "codopant": "Y", "share": 50}, "added_cations_1e14_per_cm2": {"Ca": 3.63, "Y": 3.63}, "method": "Learned potentials made this structure. NEP89 quenched the two films, and PET-MAD relaxed them, and then, with every mass set to 25 u, melted the middle of the stack at 5000 K, held it at 3200 K for 4.5 ps, cooled it to 1400 K in 9 ps and then to 100 K, and relaxed it. r²SCAN at 500 eV (PAW, Γ point, dipole correction) then relaxed it for up to 12 steps, towards 0.12 eV/Å. Atoms tagged 0 stayed where the potentials put them, and those tagged 2 moved as one body. The undoped stacks' and crystalline oxides' values were calculated beforehand in the DFT code, with the same PAW files. A threshold shift is the vacuum step of a blank, which is the same stack with a layer of HfO₂, less this stack's.", "check_against_measurements": "This method missed its check: for six elements, differences between mean shifts were 0.32 V off, where 0.25 was allowed and predicting no change gives 0.44. That supports a large change's direction, and not its size. The other quantities are unchecked. No measured shift was compared for Ca. Measured with Y alone, in other stacks: −0.14 V for 0.1 nm of its oxide, and −0.22 V for 0.7 nm (Zheng et al., IEEE Transactions on Electron Devices, 2022).", "limits": "There is no silicon channel, gate metal or fixed charge, and the layer was put at the interface by hand. The potentials have no explicit long-range electrostatics. PET-MAD's energies favour large dipoles more than r²SCAN's do, so it probably exaggerates differences between layers. The slab's free faces can set its gap. The melt's height is fixed by an assumed volume for each oxide, which the added thickness mostly repeats.", "note": "This is one small glass. Its step scatters from glass to glass by 0.6 to 1.2 V, depending on the layer, so only the mean of many is a prediction. A state's shares are as the DFT code divides it among the atoms, and another division would give other shares.", "zero_of_the_shifts": "The blank only adds HfO₂ to HfO₂, which should shift nothing, yet its vacuum step lies 0.26 ± 0.05 V from that of the stack with no layer, for an unknown cause. So the zero of these shifts is unsure by about that much, and those from the blank were mostly more negative than the measured ones.", "threshold_shift_of_all_cells_V": {"mean": -0.735, "standard_error": 0.08, "cells": 128, "mean_from_the_stack_with_no_layer": -0.47}, "r2SCAN": {"vacuum_step_hafnia_less_silica_eV": -0.45, "slab_gap_eV": 4.172, "highest_filled_state_shares": {"O": 0.95, "Si": 0.0, "Hf": 0.05, "Y": 0.0, "Ca": 0.0}, "lowest_empty_state_shares": {"O": 0.53, "Si": 0.04, "Hf": 0.32, "Y": 0.02, "Ca": 0.1}, "threshold_shift_V": -1.411, "largest_force_left_eV_per_angstrom": 0.096, "dopants": {"Ca": {"effective_coordination_number": 4.53, "oxygen_bond_angstrom": 2.364, "share_of_its_oxygens_on_Si": 0.58, "share_of_its_oxygens_on_Hf": 0.47}, "Y": {"effective_coordination_number": 5.48, "oxygen_bond_angstrom": 2.286, "share_of_its_oxygens_on_Si": 0.32, "share_of_its_oxygens_on_Hf": 0.74}}, "Si_O_Si_bridges": 41, "oxygens_on_one_Si": 14, "O_O_bonds": 0}, "structure_from_the_learned_potentials": {"cell_angstrom": [10.5, 10.5, 29.0], "elements": "O O O O Si O Si O O O O O Si O O Si Si Si O Si Si O O O Si O Si O O Si O O O Si O O O O O Si Si O O Si O O O O O Si Si O O O O O O Si Si O Si O O O Si Si O O Si O O Si O Hf Hf O O O O O O O O O O O O Hf O O Hf Hf O O O Hf Hf O O Hf O Hf Hf O Hf Hf Hf Hf O O Hf O Hf O O O O O O O O O O Hf O O O O Hf Hf Hf Hf O O O O Hf O Hf O O Hf O O O O Y O Y O O O Ca O Y Ca Ca Ca O O O Y", "tags": "010011110010000101000110111100010010000011101100100010111111000110101101212112222211122112221222111211121121112222121111211121222112122222212111111111111111111111", "positions_angstrom": [[7.958, 3.794, 7.74], [6.179, 8.554, 10.151], [5.118, 6.359, 5.44], [9.864, 5.05, 6.189], [2.887, 9.698, 9.658], [0.876, 2.88, 9.947], [4.461, 3.786, 10.474], [6.378, 0.926, 12.339], [9.252, 0.925, 7.891], [0.346, 1.408, 5.758], [4.447, 2.506, 11.494], [6.62, 9.999, 7.754], [1.799, 3.466, 8.702], [5.679, 4.941, 7.528], [5.818, 0.955, 5.58], [1.138, 8.069, 11.562], [1.825, 1.175, 6.436], [7.188, 7.745, 11.174], [1.164, 7.209, 6.646], [4.845, 2.131, 6.131], [5.746, 4.946, 5.896], [6.001, 3.71, 9.792], [8.181, 2.886, 12.074], [1.703, 10.051, 6.441], [1.056, 1.363, 10.584], [6.378, 6.916, 12.258], [6.25, 5.099, 15.81], [5.374, 4.466, 14.593], [5.318, 7.782, 7.769], [0.31, 5.913, 7.22], [3.46, 8.271, 6.095], [1.712, 6.844, 12.464], [8.858, 8.914, 8.92], [5.643, 9.071, 8.702], [2.554, 8.652, 10.942], [2.117, 8.838, 8.52], [7.311, 4.863, 5.431], [4.976, 3.59, 5.379], [1.847, 2.175, 7.724], [2.095, 8.552, 6.921], [9.363, 7.475, 9.47], [0.359, 9.133, 12.523], [7.95, 0.754, 10.249], [9.296, 1.217, 6.261], [5.4, 6.352, 16.479], [3.273, 3.764, 9.353], [4.357, 10.012, 9.02], [9.771, 6.56, 8.246], [8.129, 6.769, 10.25], [6.4, 3.652, 8.212], [5.002, 7.804, 6.169], [8.697, 2.614, 5.685], [0.16, 7.55, 10.428], [8.28, 0.032, 5.712], [10.42, 0.284, 10.112], [8.968, 0.536, 12.773], [4.475, 5.079, 11.409], [9.056, 0.061, 9.255], [7.855, 1.334, 11.805], [3.121, 6.524, 14.577], [6.719, 10.214, 6.116], [3.318, 1.574, 5.858], [5.481, 2.404, 7.641], [1.158, 1.482, 12.181], [9.239, 9.432, 12.943], [8.514, 4.124, 6.243], [2.377, 0.674, 9.961], [6.064, 8.851, 5.492], [4.786, 1.225, 12.448], [8.271, 8.771, 11.828], [1.253, 4.799, 7.953], [1.682, 6.046, 13.933], [6.281, 2.533, 21.797], [5.406, 9.579, 19.006], [7.746, 2.531, 23.19], [10.336, 9.298, 17.694], [1.288, 6.108, 18.917], [1.028, 6.034, 21.8], [1.028, 9.538, 21.797], [1.031, 2.537, 21.807], [9.004, 9.547, 21.599], [3.792, 7.787, 23.556], [1.245, 2.45, 18.694], [9.7, 6.781, 17.171], [5.259, 4.146, 19.929], [6.598, 4.279, 23.619], [3.755, 9.548, 21.6], [5.116, 0.464, 15.719], [3.581, 7.476, 18.145], [3.79, 4.285, 23.567], [5.168, 7.782, 22.09], [7.751, 6.03, 23.189], [3.804, 9.46, 14.961], [1.353, 7.786, 23.609], [9.006, 2.534, 21.608], [5.162, 0.784, 22.089], [10.339, 8.346, 15.807], [9.308, 4.183, 17.756], [2.318, 9.981, 18.593], [10.412, 0.786, 22.092], [9.522, 1.456, 17.489], [1.647, 8.06, 18.452], [1.816, 4.333, 18.257], [6.604, 7.781, 23.615], [5.461, 2.741, 18.587], [9.756, 5.1, 15.984], [7.751, 9.535, 23.186], [3.852, 7.794, 16.157], [10.188, 0.74, 19.983], [4.438, 1.629, 14.045], [2.5, 6.034, 23.186], [6.278, 9.533, 21.8], [2.499, 2.535, 23.194], [9.038, 4.285, 23.563], [1.791, 7.909, 16.478], [1.346, 0.784, 23.618], [6.983, 1.077, 15.735], [3.713, 4.125, 17.788], [10.183, 7.872, 19.87], [6.402, 3.88, 16.97], [9.038, 0.783, 23.564], [7.502, 6.171, 18.993], [10.234, 4.286, 20.014], [9.369, 5.993, 19.15], [6.595, 0.784, 23.615], [5.21, 9.328, 17.036], [3.788, 0.786, 23.563], [1.35, 4.288, 23.621], [10.416, 7.786, 22.087], [9.488, 2.562, 19.284], [9.204, 9.592, 19.393], [10.414, 4.283, 22.095], [1.282, 4.51, 16.4], [9.005, 6.036, 21.603], [9.042, 7.788, 23.556], [3.758, 6.031, 21.603], [2.499, 9.538, 23.184], [3.755, 2.538, 21.608], [5.163, 4.28, 22.094], [0.285, 6.525, 14.681], [6.279, 6.029, 21.804], [8.063, 2.466, 16.579], [5.331, 7.918, 19.998], [7.773, 5.458, 15.381], [2.056, 1.825, 15.343], [1.666, 4.453, 13.729], [5.337, 6.064, 18.879], [0.758, 10.004, 15.227], [3.226, 3.607, 15.28], [7.347, 9.726, 18.928], [9.283, 3.244, 15.188], [7.474, 2.369, 18.732], [4.149, 7.101, 12.224], [4.964, 0.954, 19.744], [1.087, 0.761, 17.042], [6.536, 4.601, 12.557], [10.273, 2.891, 13.208], [2.551, 1.08, 20.078], [8.984, 8.807, 14.388], [4.475, 1.664, 17.082], [3.874, 10.45, 12.214], [2.262, 0.268, 13.79]]}, "structure_after_r2SCAN": {"cell_angstrom": [10.5, 10.5, 29.0], "elements": "O O O O Si O Si O O O O O Si O O Si Si Si O Si Si O O O Si O Si O O Si O O O Si O O O O O Si Si O O Si O O O O O Si Si O O O O O O Si Si O Si O O O Si Si O O Si O O Si O Hf Hf O O O O O O O O O O O O Hf O O Hf Hf O O O Hf Hf O O Hf O Hf Hf O Hf Hf Hf Hf O O Hf O Hf O O O O O O O O O O Hf O O O O Hf Hf Hf Hf O O O O Hf O Hf O O Hf O O O O Y O Y O O O Ca O Y Ca Ca Ca O O O Y", "tags": "010011110010000101000110111100010010000011101100100010111111000110101101212112222211122112221222111211121121112222121111211121222112122222212111111111111111111111", "positions_angstrom": [[7.958, 3.794, 7.74], [6.168, 8.562, 10.142], [5.118, 6.359, 5.44], [9.864, 5.05, 6.189], [2.889, 9.729, 9.649], [0.848, 2.889, 9.917], [4.459, 3.867, 10.428], [6.403, 1.077, 12.257], [9.252, 0.925, 7.891], [0.346, 1.408, 5.758], [4.396, 2.607, 11.449], [6.62, 9.999, 7.754], [1.799, 3.466, 8.702], [5.679, 4.941, 7.528], [5.818, 0.955, 5.58], [1.12, 8.088, 11.51], [1.825, 1.175, 6.436], [7.19, 7.785, 11.161], [1.164, 7.209, 6.646], [4.845, 2.131, 6.131], [5.746, 4.946, 5.896], [6.013, 3.723, 9.784], [8.267, 2.963, 11.908], [1.703, 10.051, 6.441], [1.046, 1.361, 10.514], [6.397, 6.996, 12.276], [6.239, 5.173, 15.536], [5.355, 4.527, 14.337], [5.318, 7.782, 7.769], [0.31, 5.913, 7.22], [3.46, 8.271, 6.095], [1.758, 6.872, 12.363], [8.858, 8.914, 8.92], [5.643, 9.071, 8.702], [2.515, 8.723, 10.928], [2.117, 8.838, 8.52], [7.311, 4.863, 5.431], [4.976, 3.59, 5.379], [1.847, 2.175, 7.724], [2.095, 8.552, 6.921], [9.345, 7.469, 9.464], [0.329, 9.143, 12.458], [7.936, 0.775, 10.185], [9.296, 1.217, 6.261], [5.415, 6.423, 16.231], [3.272, 3.797, 9.311], [4.357, 10.012, 9.02], [9.771, 6.56, 8.246], [8.107, 6.769, 10.249], [6.4, 3.652, 8.212], [5.002, 7.804, 6.169], [8.697, 2.614, 5.685], [0.15, 7.512, 10.403], [8.28, 0.032, 5.712], [10.419, 0.263, 10.083], [8.982, 0.606, 12.679], [4.511, 5.198, 11.292], [9.049, 0.052, 9.238], [7.887, 1.419, 11.711], [3.105, 6.477, 14.469], [6.719, 10.214, 6.116], [3.318, 1.574, 5.858], [5.481, 2.404, 7.641], [1.181, 1.468, 12.099], [9.225, 9.502, 12.852], [8.514, 4.124, 6.243], [2.361, 0.715, 9.85], [6.064, 8.851, 5.492], [4.801, 1.294, 12.318], [8.278, 8.846, 11.719], [1.253, 4.799, 7.953], [1.671, 6.037, 13.796], [6.248, 2.744, 21.516], [5.425, 9.794, 18.789], [7.713, 2.741, 22.908], [10.33, 9.408, 17.446], [1.199, 6.233, 18.6], [0.995, 6.244, 21.519], [0.996, 9.748, 21.515], [0.998, 2.747, 21.525], [8.971, 9.757, 21.318], [3.759, 7.998, 23.274], [1.214, 2.593, 18.423], [9.651, 6.888, 16.913], [5.225, 4.344, 19.632], [6.565, 4.489, 23.338], [3.722, 9.758, 21.319], [5.166, 0.457, 15.507], [3.537, 7.482, 17.93], [3.758, 4.496, 23.285], [5.135, 7.992, 21.809], [7.718, 6.241, 22.907], [3.869, 9.428, 14.697], [1.32, 7.996, 23.327], [8.974, 2.745, 21.326], [5.129, 0.994, 21.808], [10.332, 8.422, 15.612], [9.224, 4.297, 17.515], [2.315, 10.11, 18.335], [10.379, 0.997, 21.81], [9.474, 1.543, 17.271], [1.657, 8.182, 18.225], [1.803, 4.453, 17.997], [6.571, 7.992, 23.334], [5.426, 2.898, 18.328], [9.686, 5.18, 15.765], [7.718, 9.745, 22.904], [3.844, 7.824, 15.96], [10.191, 0.919, 19.713], [4.407, 1.638, 13.906], [2.468, 6.244, 22.904], [6.245, 9.743, 21.519], [2.466, 2.745, 22.913], [9.005, 4.496, 23.281], [1.794, 8.028, 16.247], [1.314, 0.994, 23.337], [7.022, 1.06, 15.489], [3.676, 4.135, 17.462], [10.197, 8.062, 19.616], [6.401, 3.962, 16.683], [9.005, 0.993, 23.283], [7.535, 6.416, 18.725], [10.232, 4.448, 19.741], [9.395, 6.173, 18.915], [6.562, 0.994, 23.333], [5.177, 9.369, 16.861], [3.756, 0.997, 23.281], [1.317, 4.498, 23.339], [10.383, 7.997, 21.806], [9.435, 2.737, 19.032], [9.206, 9.785, 19.125], [10.382, 4.493, 21.813], [1.22, 4.592, 16.17], [8.972, 6.247, 21.322], [9.01, 7.998, 23.275], [3.725, 6.242, 21.322], [2.467, 9.748, 22.903], [3.723, 2.749, 21.327], [5.13, 4.49, 21.813], [0.27, 6.569, 14.476], [6.246, 6.24, 21.522], [8.02, 2.508, 16.336], [5.308, 8.124, 19.724], [7.74, 5.55, 15.044], [2.036, 1.886, 15.138], [1.659, 4.458, 13.532], [5.412, 6.262, 18.634], [0.739, 10.085, 15.008], [3.26, 3.632, 15.094], [7.352, 9.947, 18.668], [9.233, 3.322, 14.971], [7.434, 2.502, 18.489], [4.172, 7.172, 12.221], [4.934, 1.161, 19.51], [1.042, 0.87, 16.815], [6.629, 4.68, 12.403], [10.34, 2.939, 13.079], [2.51, 1.233, 19.815], [8.903, 8.874, 14.276], [4.549, 1.7, 16.828], [3.937, 10.506, 12.007], [2.302, 0.286, 13.644]]}, "run_times": ["melt and quench of 2 cells with the learned potential PET-MAD, 64 runs (162 atoms): 2,284 to 5,014 s each on 4 vCPUs (AMD EPYC, Intel Xeon).", "r²SCAN relaxation, 128 runs (162 atoms): 101 to 951 s each on 16 vCPUs (AMD EPYC, Intel Xeon).", "HSE06 single point, 4 runs (162 atoms): 421 to 576 s each on 16 vCPUs (AMD EPYC)."]}